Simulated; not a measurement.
{"formula": "Ni7Ga", "space_group": "P-6m2", "property": "electric field gradients and quadrupole couplings", "method": {"name": "r²SCAN", "program": "our DFT code", "known_error": "In our tests on 74 crystals, none a known magnet or with a U, 83 quadrupole couplings lay typically 10% from the measured ones, but small ones can be far off, and in four salts with nearly degenerate d orbitals Fe's Mössbauer splittings were mostly 1.6 to 3 times too large."}, "notes": ["The gradients are for atoms at rest. Vzz is the tensor's principal value of largest size. A coupling is the size of eQVzz/h, for the isotope's tabulated quadrupole moment Q (Stone, IAEA, INDC(NDS)-0833, 2021). A site's number counts its element's sites in the structure's order.", "The gradients are those of the magnetic state, whose order, uneven filling of the orbitals or slight distortion can give a site a gradient or an asymmetry that the structure's symmetry forbids. Where it makes a site's atoms differ, the largest is given. An NQR line leaves out the hyperfine field of that order, which would split it.", "The remaining notes are on the crystal's structure and ground state.", "r²SCAN can give a metal moments that are too large, or that the real one lacks, and can choose the wrong order."], "caution": "Some of these results are doubtful; see the notes after them.", "values": {"sites": {"Ni1": {"Vzz_1e21_V_per_m2": -1.64, "asymmetry": 0.0, "isotope": "61Ni", "quadrupole_coupling_size_MHz": 6.42, "highest_NQR_line_MHz": 3.21}, "Ni2": {"Vzz_1e21_V_per_m2": 0.09, "asymmetry": 0.31, "isotope": "61Ni", "quadrupole_coupling_size_MHz": 0.364, "highest_NQR_line_MHz": 0.185}, "Ni3": {"Vzz_1e21_V_per_m2": -0.48, "asymmetry": 0.02, "isotope": "61Ni", "quadrupole_coupling_size_MHz": 1.86, "highest_NQR_line_MHz": 0.932}, "Ga": {"Vzz_1e21_V_per_m2": 0.43, "asymmetry": 0.0, "Vzz_axis": "along c", "isotope": "69Ga", "quadrupole_coupling_size_MHz": 1.76, "highest_NQR_line_MHz": 0.881}}}, "structure": {"cell": {"a": 4.962, "c": 4.059}, "sites": [["Ni", "1a", 0, 0, 0], ["Ni", "3j", 0.5036, 0.4964, 0], ["Ni", "3k", 0.8344, 0.1656, 0.5], ["Ga", "1d", "1/3", "2/3", 0.5]], "relaxed_in": "r²SCAN", "starting_structure": "a calculated one from the Alexandria database"}, "ground_state": {"method": "r²SCAN", "program": "our DFT code", "energy_above_hull_meV_per_atom": 45, "magnetic_order": "ferromagnetic"}, "notes_on_the_results": {"notes": ["By Löwdin's projections, Ga's p orbital along the axis of Vzz holds 0.96 electrons, and the two across it 0.95 each on average. These counts move charge from anions to cations, so they compare only between sites with like neighbours, and to about 0.03 electron. In our tests an imbalance of under 0.2 electron followed the gradient poorly.", "The gradient at Ni1, Ni2 and Ni3 is less sure than the known error says. In our repeats of gradients over 0.3 × 10²¹ V/m² that passed our other checks, our DFT code's and VASP's sizes differed by over a quarter at 17 of 48 sites of Ni and 12 of 44 of Ir, against 4% of all others.", "At Ni1, Ni2 and Ni3, a coarser mesh of k-points may change the gradient by up to a quarter, or by 0.04 × 10²¹ V/m² where it is small.", "The remaining notes are on the crystal's structure and ground state.", "Another structure of this formula, one from Alexandria in space group Fm-3m, lies 29 meV per atom below the crystal."]}, "run_times": {"this_property": ["Our DFT code, r²SCAN single point with electric field gradients, 2 runs (8 atoms, spin-polarised): 79 s (2,704 k-points) and 2.0 min (5,780 k-points) on 16 vCPUs (AMD EPYC).", "Our DFT code, r²SCAN single point (8 atoms, 1,200 k-points, spin-polarised): 2.3 min on 4 vCPUs (AMD EPYC).", "Together these used 63 vCPU-minutes."]}}